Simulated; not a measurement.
{"fragment": "I", "formula": "I", "covered_by": "Ta*, 27 in the cell, or 17.7 a nm²", "face": "TaSi₂(10-12)", "about": "Part of a network of reactions for the thermal atomic layer deposition of TaSi2 on itself. The slab was cut from the crystal at rev-vdW-DF2's lattice (a = 4.800, c = 6.586 Å), and is 7.6 Å thick, with its lowest 52% of atoms held and Si outermost. In rev-vdW-DF2 it had the lowest surface energy of 24 endings of 6 low-index faces that aren't polar, each in its smallest cell, at chemical potentials midway between those of the film's equilibria with its two neighbouring solids. In rev-vdW-DF2's tests of this slab with Cl, CO and an adatom, a finer k-mesh than the energies' moved an energy of adsorption by up to 0.009 eV (0.6%), a wider cell (where the site was the same) by 0.01 eV (0.7%), and more held layers by 0.06 eV (3.8%), where the percentages are of those energies' mean size.", "method": "Plane-wave PAW DFT in our DFT code. rev-vdW-DF2 made the structures and vibrations, from starts that learned potentials proposed, and r²SCAN+rVV10, optB88-vdW and RPBE are single points on those structures. optB88-vdW is close kin to rev-vdW-DF2, so their agreement shows little. RPBE has no dispersion, so it binds large fragments too weakly, to the slab and to each other. A star marks what is adsorbed. Energies are electronic, with no zero-point energy unless they say so. PET-MAD ran with D3 dispersion. The slab is Ta27Si60, with its lowest 45 atoms held, in a cell of 1.53 nm² by 27.5 Å, with a dipole correction. Its k-mesh is 2×2 shifted for structures and 3×3 shifted for energies, which are extrapolated from a Gaussian smearing of 0.2 eV. Each energy had a search for lower electronic states. rev-vdW-DF2's also tested for a magnet, and the other methods have spin only where it found one. In a bond or a structure the slab's atoms are marked (s) and the layer's (l), and z is from the slab's highest atom under the layer alone. Atoms count as bonded within 1.22 times the sum of their covalent radii plus 0.1 Å, and hollows of different stacking aren't told apart. Wavenumbers are with the slab held still, so by the reduced mass the stretch of a bond to one of its atoms is too low, by up to about half where that atom is much the lighter. The layer is held still too, so the stretch of a heavy atom's bond to one of its light atoms can be several times too low. The layer serves as the surface. Its atoms stay near their places in the lowest arrangement found in which all touch the slab, and none of the slab's moves by over about 1.8 Å. Each energy is taken against that layer alone. Whatever the equation names is added to the whole layer. Whether such a layer would form, or last at a process's temperature, isn't tested here.", "the_layer_alone_in_rev-vdW-DF2": {"copies_by_their_bonds": {"Ta to 1 Si": 9, "Ta to 3 Si and 1 Ta": 4, "Ta to 3 Si and 2 Ta": 3, "Ta to 2 Si and 1 Ta": 3, "Ta to 4 Si and 3 Ta": 3, "Ta to 5 Si and 2 Ta": 3, "Ta to 2 Si": 2}, "contacts_of_bonding_length_between_copies": {"Ta–Ta": 88}, "it_rebuilds_the_face": "It moves atoms of the slab by up to about 1.7 Å."}, "known_errors": ["Against 9 binding energies of H, O and small molecules on Ru, Rh and Ir, derived from measurements, the mean absolute error was 0.33 eV (29% of the mean size) in rev-vdW-DF2, 0.49 (43%) in r²SCAN+rVV10, 0.33 (29%) in optB88-vdW and 0.29 (25%) in RPBE. In rev-vdW-DF2, all of them were too strong. RPBE's error is mostly that of NH₃ and two alkanes, which it binds too weakly or not at all. In rev-vdW-DF2, 7 differences between them of over 0.2 eV (0.61 on average) were 25% off, and 100% had the right sign. So rev-vdW-DF2 missed our pass mark (0.2 eV and 25%, with differences under 50% off and 85% right in sign). Trends between faces are barely tested. No measured case had a halogen, a precursor or a large ligand, or was on Mo or a compound.", "That check is of clean faces. Among spectators only two values were checked, water's binding among O on Ru and CO's barrier to burning among O on Rh (with 0.44 of a layer, against the measured 0.5), and the mean absolute error was 0.18 eV (20% of the mean size) in rev-vdW-DF2, 0.33 (37%) in r²SCAN+rVV10, 0.18 (21%) in optB88-vdW and 0.27 (30%) in RPBE. These are too few for a pass.", "A lower arrangement may exist. A fragment that is no step's reactant has seldom had such a start.", "Of 161 random states and tops on covered faces, a search twice as long from another seed found one lower by over 0.1 eV for 29 (18%), by 1.12 eV at most, and only a higher one for 25. It found one for 1 of the 2 that had none.", "In 14 random cases with no spin in the narrower cells, VASP's r²SCAN+rVV10 gave the saddles' heights over their two ends within 0.008 eV of this program's on average (1.0% of their mean size), and 0.04 eV at worst."], "search": "The learned potential PET-MAD relaxed 32 starts. Another learned potential relaxed the lowest again, with more starts. DFT relaxed 5 of the proposed structures.", "reaction": "I(g) → I*", "its_energy_eV": {"covered": {"r²SCAN+rVV10": -4.49, "RPBE": -3.77, "signs": "agree"}, "clean": {"rev-vdW-DF2": -2.78, "r²SCAN+rVV10": -2.81, "optB88-vdW": -2.75, "RPBE": -2.03}}, "rise_from_the_clean_face_eV": {"rev-vdW-DF2": -1.44, "r²SCAN+rVV10": -1.67, "optB88-vdW": -1.47, "RPBE": -1.74, "range": "0.30 eV, 19% of their mean size (0.23 eV without RPBE)", "signs": "agree"}, "in_rev-vdW-DF2": {"bonded": "I to 4 Ta", "bonded_on_the_clean_face": "I to 1 Si and 2 Ta", "bonds_to_the_slab_Å": {"I1–Ta(l)": [2.95, 3.01, 3.05, 3.17]}, "bader_charge_e": -0.56, "work_function_eV": {"the_layer_alone": 4.36, "with_it": 4.19}, "wavenumbers_cm-1": "44 59 111", "structure_Å": "I1 0.00 0.00 4.25; Ta(l) -1.31 -2.06 2.23; Ta(l) 1.38 -1.53 2.06; Ta(l) 1.91 1.29 2.25; Ta(l) -0.71 1.11 1.60"}, "doubts": ["Some of these results are doubtful; see the notes after them."], "notes_on_the_results": {"doubts": ["I* moves distant atoms of the slab or the layer by up to 0.63 Å, so its energy may include a change of the face itself.", "I* on the clean face moves an atom of the slab by 1.39 Å, so it doesn't simply lie on the face as that was cut."]}, "run_times": ["a search for a fragment's layers with the learned potential PET-MAD (117 atoms): 2,686 s on 16 vCPUs (AMD EPYC).", "anneals by molecular dynamics, and relaxations with a learned potential, and not DFT (114 atoms): 105 s on one shared H100.", "relaxations with a learned potential, and not DFT, 2 runs (114 to 115 atoms): 2 to 3 s each on one shared H100.", "rev-vdW-DF2 relaxation of a slab in our DFT code, 10 runs (114 to 115 atoms): 155 to 767 s each on 16 vCPUs (AMD EPYC, Intel Xeon).", "rev-vdW-DF2 single point on a slab in our DFT code, with a search for lower electronic states, 2 runs (114 atoms): 65 to 702 s each on 16 vCPUs (AMD EPYC).", "a search for a fragment's poses with the learned potential PET-MAD (115 atoms): 105 s on 16 vCPUs (AMD EPYC).", "a run of our DFT code that needed more memory, 3 runs (114 to 115 atoms): 266 to 353 s each on 16 vCPUs (AMD EPYC, Intel Xeon).", "rev-vdW-DF2 single point on a slab in our DFT code, with a search for lower electronic states, 3 runs (114 to 115 atoms): 350 to 962 s each on 32 vCPUs (AMD EPYC, Intel Xeon).", "r²SCAN+rVV10 single point on a slab in our DFT code, with a search for lower electronic states, 2 runs (114 to 115 atoms): 372 to 786 s each on 16 vCPUs (AMD EPYC, Intel Xeon).", "optB88-vdW single point on a slab in our DFT code, with a search for lower electronic states, 2 runs (114 to 115 atoms): 132 to 466 s each on 16 vCPUs (AMD EPYC, Intel Xeon).", "RPBE single point on a slab in our DFT code, with a search for lower electronic states, 2 runs (114 to 115 atoms): 112 to 189 s each on 16 vCPUs (AMD EPYC).", "rev-vdW-DF2 force constants of an adsorbate by finite differences in our DFT code (115 atoms): 492 s on 16 vCPUs (Intel Xeon)."]}